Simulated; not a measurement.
{"formula": "KPb2Cl5", "space_group": "P2_1/c", "property": "spin–orbit splittings at the band edges", "method": {"name": "r²SCAN with spin–orbit coupling", "program": "dft", "known_error": "In our tests on 11 semiconductors with no atom heavier than tellurium, r²SCAN's split-off energies were typically 5% under the measured ones (in Carrier and Wei, arXiv:cond-mat/0403409), while its gaps are usually too narrow, and its spin splittings have had only one test against measurement (Sakano et al., arXiv:1205.3005)."}, "notes": ["The bands, and so the gap, were made self-consistent with spin–orbit coupling, with no atom moved.", "The crystal has an inversion, which with time reversal keeps every level twofold, so no band's spins are split.", "Coordinates of k are in the reciprocal axes of the conventional cell.", "The remaining notes are on the crystal's structure and ground state.", "Without spin–orbit coupling, the gap in r²SCAN+rVV10 of a halide of Tl or Pb is typically about 10% too narrow.", "With spin–orbit coupling a gap in r²SCAN+rVV10 is usually too narrow, so it needn't be nearer the real one than the gap without."], "caution": "The crystal's structure or ground state is in some doubt; see the notes after the results.", "structure": {"cell": {"a": 8.81, "b": 7.871, "c": 12.41, "beta": 89.99}, "sites": [["K", "4e", 0.0088, 0.0514, 0.3302], ["Pb", "4e", 0.2449, 0.5689, 0.4931], ["Pb", "4e", 0.5066, 0.0122, 0.3248], ["Cl", "4e", 0.0423, 0.1787, 0.0843], ["Cl", "4e", 0.2637, 0.689, 0.7223], ["Cl", "4e", 0.2701, 0.1559, 0.8113], ["Cl", "4e", 0.2747, 0.5386, 0.9988], ["Cl", "4e", 0.4571, 0.167, 0.0978]], "relaxed_in": "r²SCAN+rVV10", "starting_structure": "a measured one from the Crystallography Open Database"}, "values": {"r²SCAN_gap_without_the_coupling_eV": 4.07, "r²SCAN_gap_with_the_coupling_eV": 3.4, "valence_top_at": "near k = (0.08, 0, 0)", "conduction_bottom_at": "near k = (0.12, 0.29, 0.5)", "valence_spin_splitting_meV": 0, "valence_spin_splitting_coefficient_α_eV_Å": 0, "conduction_spin_splitting_meV": 0, "conduction_spin_splitting_coefficient_α_eV_Å": 0}, "measured": ["Measured: band gap 4.79 eV (monoclinic)."], "ground_state": {"method": "r²SCAN+rVV10", "program": "dft", "energy_above_hull_meV_per_atom": 0, "magnetic_order": "none"}, "notes_on_the_results": {"notes": ["Without the coupling, neither edge is a threefold level that lies clear of the other bands, so no split-off energy is given.", "The remaining notes are on the crystal's structure and ground state.", "The crystal's relaxation moved far from the starting structure.", "The ground state's band edges weren't searched for again with spin–orbit coupling, so its gap with that may be too wide."]}, "run_times": {"this_property": ["r²SCAN single point, 2 runs (32 atoms): 10 s (18 k-points) and 15 s (48 k-points) on 16 vCPUs (AMD EPYC).", "r²SCAN single point with band energies, 3 runs (32 atoms, 18 k-points): from 22 s (bands at 44 k-points) to 33 s (bands at 59 k-points) on 16 vCPUs (AMD EPYC), summing to 86 s.", "r²SCAN+SOC single point with band energies (32 atoms, 18 k-points, with a search for the band edges over many further k-points): 39 s on 16 vCPUs (AMD EPYC).", "Together these used 40 vCPU-minutes."]}}